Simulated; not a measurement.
{"fragment": "RhCl(CO)", "formula": "RhCOCl", "face": "MnP-type RhSi(011)", "about": "Part of a network of reactions for the thermal atomic layer deposition of RhSi on itself. The slab was cut from the crystal at rev-vdW-DF2's lattice (a = 5.570, b = 3.107, c = 6.393 Å), and is 7.0 Å thick, with its lowest 50% of atoms held and Si outermost. In rev-vdW-DF2 it had the lowest surface energy of 38 endings of 9 low-index faces that aren't polar, each in its smallest cell, at chemical potentials midway between those of the film's equilibria with its two neighbouring solids. In rev-vdW-DF2's tests of this slab with Cl, CO and an adatom, a finer k-mesh than the energies' moved an energy of adsorption by up to 0.02 eV (1.2%), and more held layers by 0.05 eV (3.8%), where the percentages are of those energies' mean size. The film is taken to be this form of the crystal, though it may grow in another, or be amorphous.", "method": "Plane-wave PAW DFT. rev-vdW-DF2 made the structures and vibrations, from starts that learned potentials proposed, and r²SCAN+rVV10, optB88-vdW and RPBE are single points on those structures. optB88-vdW is close kin to rev-vdW-DF2, so their agreement shows little, and RPBE has no dispersion, so it binds large fragments too weakly. A star marks what is adsorbed. Each fragment is alone in its cell on a clean face, where a film that grows is crowded and rough. Energies are electronic, with no zero-point energy unless they say so. The slab is Rh48Si48, with its lowest 48 atoms held, in a cell of 1.58 nm² by 25 Å, with a dipole correction. Its k-mesh is 2×2 shifted for structures and 2×2 shifted for energies, which are extrapolated from a Gaussian smearing of 0.2 eV. Each energy had a search for lower electronic states. rev-vdW-DF2's also tested for a magnet, and the other methods have spin only where it found one. Free molecules and solids were relaxed in rev-vdW-DF2 too, in cells and meshes of their own, and each method has one cutoff for them and the slab. Atoms count as bonded within 1.22 times the sum of their covalent radii plus 0.1 Å, and hollows of different stacking aren't told apart. Wavenumbers are with the slab held still, so by the reduced mass the stretch of a bond to one of its atoms is too low, by up to about half where that atom is much the lighter.", "search": "The learned potential PET-MAD relaxed 112 starts, which were made by docking it at random sites. It then tried 64 changes to the lowest. Another learned potential relaxed 144 more starts. DFT relaxed 5 of the proposed structures.", "known_errors": ["Against 9 binding energies of H, O and small molecules on Ru, Rh and Ir, derived from measurements, the mean absolute error was 0.33 eV (29% of the mean size) in rev-vdW-DF2, 0.49 (43%) in r²SCAN+rVV10, 0.33 (29%) in optB88-vdW and 0.29 (25%) in RPBE. In rev-vdW-DF2, all of them were too strong. RPBE's error is mostly that of NH₃ and two alkanes, which it binds too weakly or not at all. In rev-vdW-DF2, 7 differences between them of over 0.2 eV (0.61 on average) were 25% off, and 100% had the right sign. So rev-vdW-DF2 missed our pass mark (0.2 eV and 25%, with differences under 50% off and 85% right in sign). Trends between faces are barely tested. No measured case had a halogen, a precursor or a large ligand, or was on Mo or a compound.", "In all 26 whole reactions that were checked against tabulated enthalpies (of metal halides, carbonyls and RuO₄), all four methods put the way from the gaseous precursor to the film too far uphill, by a mean 1.6 to 1.9 eV a molecule (47% to 57% of the mean size). Their spread doesn't show this error, and how it's shared among the steps is unknown.", "A random 75 early fragments were searched again, about three times as hard and from another seed. In rev-vdW-DF2 that found a state over 0.1 eV lower (3% of a mean formation energy) in 6 of them, by at most 0.8 eV. The larger ones among them had had about 50 to 65 starts on PET-MAD, where later ones have 112."], "first_starts_that_became_something_else_on_PET-MAD": {"Rh(CO)* + Cl*": 14}, "formation_energy_eV": {"reaction": "Rh(solid) + CH4(g) + H2O(g) + HCl(g) → RhCl(CO)* + 3.5 H2(g)", "rev-vdW-DF2": 0.16, "r²SCAN+rVV10": 0.28, "optB88-vdW": 0.0, "RPBE": 0.81, "range": "0.81 eV, 259% of their mean size (0.28 eV without RPBE)", "signs": "too near zero to tell"}, "in_rev-vdW-DF2": {"bonded": "Rh to 4 Rh and 2 Si; Cl to 1 Rh", "bonds_to_the_slab_Å": {"Rh1–Si(s)": [2.27, 2.48], "Rh1–Rh(s)": [2.69, 2.82, 2.93, 3.0], "Cl4–Rh(s)": [2.66]}, "own_bonds_Å": {"Rh1–C2": 1.87, "C2–O3": 1.16, "Rh1–Cl4": 2.38}, "bader_charge_e": -0.76, "bader_charges_e": {"Rh1": -0.13, "C2": 0.95, "O3": -1.11, "Cl4": -0.47}, "work_function_eV": {"clean": 4.84, "with_it": 5.21}, "d_band_centre_of_the_bonded_atoms_when_clean_eV": -2.07, "largest_move_of_a_slab_atom_Å": 0.26, "wavenumbers_cm-1": "53 59 73 99 132 140 176 279 399 426 476 1981", "poses_and_their_eV_above_it_on_the_structures_mesh": [["Rh to 4 Rh and 2 Si; Cl to 1 Rh", 0.0], ["Rh to 4 Rh and 2 Si; Cl to 1 Rh", 0.18], ["Rh to 2 Rh and 2 Si; Cl to 1 Si", 0.26], ["Rh to 2 Rh and 2 Si; Cl to 1 Rh", 0.27]], "structure_Å": "Rh1 0.00 0.00 1.01; C2 0.58 1.31 2.21; O3 1.00 2.10 2.94; Cl4 -1.06 -1.87 2.05; Si(s) -0.10 0.08 -1.47; Rh(s) -2.40 -0.20 -0.78; Rh(s) 1.97 1.22 -0.78; Rh(s) -0.68 2.30 -0.48; Rh(s) -0.38 -2.20 -0.50; Si(s) 1.84 -1.08 0.21"}, "doubts": ["Some of these results are doubtful; see the notes after them."], "notes_on_the_results": {"doubts": ["In DFT 1 of its 5 starts didn't stay whole, and the lowest of those became Rh(CO)* + Cl*, so this minimum may be a high and short-lived one, whose energy is no guide to how strongly the face binds it."]}, "run_times": ["a search for a fragment's poses with the learned potential PET-MAD (100 atoms): 955 s on 16 vCPUs (AMD EPYC).", "relaxations with a learned potential, and not DFT (100 atoms): 20 s on one shared H100.", "rev-vdW-DF2 relaxation of a slab, 6 runs (96 to 100 atoms): 34 to 389 s each on 16 vCPUs (AMD EPYC, Intel Xeon).", "rev-vdW-DF2 single point on a slab, with a search for lower electronic states, 3 runs (96 to 100 atoms): 30 to 254 s each on 16 vCPUs (AMD EPYC).", "r²SCAN+rVV10 single point on a slab, with a search for lower electronic states, 2 runs (96 to 100 atoms): 138 to 263 s each on 16 vCPUs (AMD EPYC).", "optB88-vdW single point on a slab, with a search for lower electronic states, 2 runs (96 to 100 atoms): 26 to 49 s each on 16 vCPUs (AMD EPYC).", "RPBE single point on a slab, with a search for lower electronic states, 2 runs (96 to 100 atoms): 19 to 36 s each on 16 vCPUs (AMD EPYC).", "rev-vdW-DF2 force constants of an adsorbate by finite differences in the DFT code (100 atoms): 676 s on 16 vCPUs (AMD EPYC)."]}